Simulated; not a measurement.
{"formula": "Sr3Zn4Ge4", "space_group": "Immm", "property": "orbital make-up of the electronic states", "method": {"name": "r²SCAN, with Löwdin's projections of the states", "program": "our DFT code", "known_error": "In our tests on 61 crystals, our DFT code and VASP agreed within 0.05 eV on a centre and 1 point on a share nine times in ten, but another choice of orbitals often changes a share by 10 to 60% of itself, and typically moves a centre by 0.1 eV, or by 0.3 for an early metal's d and 0.7 for a metal's p."}, "notes": ["Our DFT code projects the states on free atoms' orbitals, made orthogonal by Löwdin's method, and our own script averages over energy, so counts and shares are approximate.", "A shell's centre is the mean energy of the middle 80% of its filled states, over all its element's atoms, and its marks are the means around their 10% and 90% points. Its count includes its share of the bonds, so a formally empty shell has one too.", "In our tests against measurement (in arXiv:1505.05245 and arXiv:2007.11150), r²SCAN put the d states of Zn and Cd 1.6 to 3.2 eV too high.", "Energies are from the Fermi level, and states are counted down to −17 eV. A shell may have gaps between its marks, so its centre is a mean and needn't be a level. Weight in a distant band can pull a mark far out, and the centre too.", "Densities of states are of both spins, and are converged to about 5%, except beside narrow peaks and in dips. Those at the Fermi level are averaged over about 0.1 eV, so beside a steep edge they take in its tail.", "The rest of the states lies in shells that aren't named, such as most elements' outer s, or in no orbital, as between the atoms. Most metals' empty p shells aren't projected on, so their neighbours' counts and shares take in part of that weight.", "The empty d shell of Sr is projected on for the shares, and not for the counts.", "The d shell of Sr is wide enough to take in part of the neighbours' states, so its weight at the Fermi level can be too high."], "structure": {"cell": {"a": 4.319, "b": 4.499, "c": 25.321}, "sites": [["Sr", "2a", 0, 0, 0], ["Sr", "4j", 0.5, 0, 0.1497], ["Zn", "4i", 0, 0, 0.2506], ["Zn", "4j", 0.5, 0, 0.4042], ["Ge", "4i", 0, 0, 0.4501], ["Ge", "4j", 0.5, 0, 0.306]], "relaxed_in": "r²SCAN", "starting_structure": "a calculated one from the Alexandria database"}, "values": {"filled_shells": {"Zn 3d": {"electrons_per_atom": 10.0, "centre_eV": -7.74, "lower_mark_eV": -8.0, "upper_mark_eV": -7.4}, "Ge 4s": {"electrons_per_atom": 1.7, "centre_eV": -8.77, "lower_mark_eV": -10.3, "upper_mark_eV": -4.2}, "Ge 4p": {"electrons_per_atom": 4.0, "centre_eV": -2.62, "lower_mark_eV": -5.9, "upper_mark_eV": -0.9}}, "states_at_the_fermi_level_per_eV_per_atom": 0.26, "mean_states_per_eV_per_atom_in_ranges_from_the_fermi_level": {"−1.5 to 0 eV": 0.35, "−0.3 to 0 eV": 0.21, "0 to 0.3 eV": 0.27, "0 to 1.5 eV": 0.28}, "shares_at_the_fermi_level_percent": {"Sr 4d": 43, "Ge 4p": 34, "Zn 3d": 1, "Ge 4s": 1, "the rest": 20}, "states_at_the_fermi_level_per_eV_per_atom_of_its_element": {"Sr 4d": 0.41, "Zn 3d": 0.009, "Ge 4s": 0.008, "Ge 4p": 0.25}}, "ground_state": {"method": "r²SCAN", "program": "our DFT code", "energy_above_hull_meV_per_atom": 6, "magnetic_order": "none"}, "notes_on_the_results": {"notes": ["Within 1.5 eV of the Fermi level the density of states, per eV and atom and averaged over about 0.1 eV, is highest (0.58) at −1.35 eV. Within 1.5 eV of the Fermi level it is lowest (0.17) at −0.25 eV."]}, "run_times": {"this_property": ["Our DFT code, r²SCAN single point with density of states, 2 runs (11 atoms, 8×8×8 k-mesh, 16×16×16 k-mesh for the density of states): 59 to 68 s each on 16 vCPUs (AMD EPYC).", "Of these, the runs added for the analysis of the shells (methods run: r²SCAN) used 16 vCPU-minutes.", "Of these, the runs added for the analysis of the Fermi level (methods run: r²SCAN) used 18 vCPU-minutes.", "A calculation may also rest on runs that weren't added for it."]}}